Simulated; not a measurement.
{"formula": "WB", "space_group": "I4_1/amd", "property": "surface energy and work function", "of": {"face": "(1 0 1)", "terminations": ["half a plane of B, with B at 0.19 Å beneath it as cut", "half a plane of B, with W at 0.45 Å and B at 0.77 Å beneath it as cut"]}, "method": {"name": "r²SCAN on a slab", "program": "dft", "known_error": "In our r²SCAN tests, work functions were 0.2 eV too low on average and up to 0.7 (37 faces of 16 crystals), and five elements' mean surface energies within 21% of measurement; compounds' are untested."}, "notes": ["The surface stress is rough: in our test on one face of a metal, it went from 0.8 to 1.9 N/m with the mesh and the thickness.", "The cut leaves half of one plane on each side, and a face that ends in a whole plane can have very different values.", "The cut breaks 39.1 W–B (2.32 to 2.48 Å), 33.5 W–W (2.85 to 3.13 Å) and 7.4 B–B (1.89 Å) bonds per nm², for the two new faces together.", "The slab's two sides differ, so its energy and stress are their means, and any pair of numbers is in the order of the terminations.", "The slab is bare and stoichiometric. A learned potential (PET-OMat) chose its cut and starting positions, from which r²SCAN relaxed it, with its middle held. A reconstruction may have been missed, and no other thickness was tried.", "The values leave out spin–orbit coupling."], "values": {"mean_surface_energy_J_per_m2": 3.6, "work_function_eV": [4.92, 4.55], "mean_tensile_surface_stress_averaged_over_directions_N_per_m": 3.4, "outer_atoms_move_out_from_slab_middle_A": [{"B": -0.12}, {"B": -0.24}]}, "structure": {"origin_choice": 2, "cell": {"a": 3.129, "c": 16.891}, "sites": [["W", "8e", 0, 0.25, 0.0719], ["B", "8e", 0, 0.25, 0.2188]], "relaxed_in": "r²SCAN", "starting_structure": "a measured one from the Crystallography Open Database", "slab": {"atoms": 64, "thickness_A": 12.3, "surface_cell": {"a": 6.26, "b": 8.73, "gamma": 100.3}}}, "ground_state": {"method": "r²SCAN", "program": "dft", "energy_above_hull_meV_per_atom": 0, "magnetic_order": "none"}, "notes_on_the_results": {"notes": ["Another cut of this face gives 3.68 J/m², as the mean of its two sides."]}, "run_times": {"this_property": ["The learned potential PET-OMat, screening and relaxations of candidate slabs, 4 runs (at most 112 atoms): from 21 s (1 face) to 2.6 min (12 faces) on 16 vCPUs, summing to 4.6 min.", "r²SCAN relaxation in a fixed cell, 4 runs (cell with vacuum): from 42 s (16 atoms, 144 k-points, 6 steps) to 11 min (64 atoms, 30 k-points, 5 steps) on 16 vCPUs (AMD EPYC), summing to 18 min.", "r²SCAN single point, 5 runs: from 13 s (16 atoms, 324 k-points, cell with vacuum) to 3.8 min (64 atoms, 63 k-points, cell with vacuum) on 16 vCPUs, summing to 6.8 min.", "r²SCAN single point, 3 runs (8 atoms): from 32 s (2,592 k-points) to 39 s (2,772 k-points) on 4 vCPUs (AMD EPYC), summing to 1.8 min.", "Together these used 8.0 vCPU-hours.", "These runs were for 4 cuts of its faces together."]}}